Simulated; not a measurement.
{"formula": "La2AgGa3", "space_group": "P3m1", "property": "relaxed structure and formation energy", "method": {"name": "r²SCAN", "program": "dft", "known_error": "On alloys and other crystals with few anions or none in our tests, it missed measured formation enthalpies by 0.05 eV per atom and volumes by 1.5% on average. Its competing phases and elements may have used any of our builds. Put on one zero, their energies agreed within 0.13 meV per atom in nine of ten, but about one magnetic run in fifty ended in another state."}, "notes": ["A learned potential took the relaxation's first steps, and DFT finished it. No distortion of lower symmetry was looked for, except any that an order of spins or orbitals brings, so the crystal may be unstable against one.", "The hull is built from a list of measured and predicted phases of these elements, in the same method. Most of those were relaxed by a learned potential and then loosely by DFT, which in a few left the potential's cell as it was.", "In our tests the cohesive energies of 22 transition metals missed by 0.4 eV per atom on average, and a compound carries its elements' errors in proportion.", "The states at the Fermi level are averaged over about 0.1 eV.", "A label such as La1 counts that element's sites, in the structure's order.", "The formation energy is relative to double hcp La, fcc Ag and α-Ga.", "Our list of phases has no other structure of this formula, so none was compared."], "values": {"formation_energy_eV_per_atom": -0.636, "energy_above_hull_meV_per_atom": 56, "cohesive_energy_eV_per_atom": 3.84, "band_gap_eV": 0.0, "states_at_fermi_level_per_eV_per_atom": 0.18, "unenhanced_sommerfeld_coefficient_mJ_per_K2_per_mol_of_atoms": 0.44, "density_g_per_cm3": 6.85, "volume_Å3_per_atom": 24.05, "magnetic_order": "none", "dimensions_of_bonding": 3, "is_polar": true, "nearest_neighbours_Å": {"Ag–Ga": 2.67, "Ga–Ga": 2.74, "La–Ga": 3.14}, "neighbours": {"La1": "9 Ga (3 at 3.17, 3 at 3.38 and 3 at 3.59 Å), 3 Ag at 3.18 Å and 1 La at 3.79 Å", "La2": "9 Ga (3 at 3.14, 3 at 3.15 and 3 at 3.56 Å), 3 Ag at 3.34 Å and 1 La at 3.79 Å", "Ag": "4 Ga (3 at 2.67 and 1 at 3.50 Å) and 6 La (3 at 3.18 and 3 at 3.34 Å)", "Ga1": "3 Ga at 2.74 Å, 6 La (3 at 3.17 and 3 at 3.56 Å) and 1 Ag at 3.50 Å", "Ga2": "3 Ag at 2.67 Å, 6 La (3 at 3.14 and 3 at 3.38 Å) and 1 Ga at 3.38 Å", "Ga3": "3 Ga at 2.74 Å and 6 La (3 at 3.15 and 3 at 3.59 Å) [1 more Ga at 3.38 Å]"}, "lowest_mixture_of_other_formulas": [{"formula": "LaGa2", "space_group": "P6/mmm", "share_of_atoms": 0.5, "formation_energy_eV_per_atom": -0.819, "structure_is_from": "the Materials Project"}, {"formula": "LaAgGa", "space_group": "Imm2", "share_of_atoms": 0.5, "formation_energy_eV_per_atom": -0.565, "structure_is_by_analogy": true}], "energy_above_that_mixture_meV_per_atom": 56}, "structure": {"cell": {"a": 4.59, "c": 7.908}, "sites": [["La", "1a", 0, 0, 0], ["La", "1a", 0, 0, 0.4789], ["Ag", "1b", "1/3", "2/3", 0.222], ["Ga", "1b", "1/3", "2/3", 0.78], ["Ga", "1c", "2/3", "1/3", 0.2659], ["Ga", "1c", "2/3", "1/3", 0.6939]], "relaxed_in": "r²SCAN", "before_relaxation": {"source": "a guess, made by putting other elements into another crystal's structure, and relaxing or resizing it with learned potentials", "space_group": "P3m1", "cell": {"a": 4.473, "c": 8.365}, "sites": [["La", "1a", 0, 0, 0], ["La", "1a", 0, 0, 0.4941], ["Ag", "1b", "1/3", "2/3", 0.2432], ["Ga", "1b", "1/3", "2/3", 0.7745], ["Ga", "1c", "2/3", "1/3", 0.2607], ["Ga", "1c", "2/3", "1/3", 0.7207]]}}, "notes_on_the_results": {"notes": ["No lower state came from starting with parallel spins. The first, coarse run had moments, which died in the relaxation.", "It has no gap, as the valence and conduction bands overlap, by at least 0.56 eV."]}, "run_times": {"relaxation_and_ground_state": ["The learned potential PET-MAD, first guess at the structure, which DFT may not use (6 atoms): 11 s on 4 vCPUs (AMD EPYC).", "r²SCAN single point, 5 runs (6 atoms): from 13 s (288 k-points, light settings) to 31 s (847 k-points) on 4 vCPUs (Intel Xeon), summing to 1.9 min.", "r²SCAN relaxation, 2 runs (6 atoms, 375 k-points, spin-polarised, 7 steps): 29 to 40 s each on 16 vCPUs (Intel Xeon).", "r²SCAN single point with band energies, 2 runs (6 atoms, 375 k-points): 15 s (bands at 19 k-points) and 53 s (bands at 207 k-points) on 4 vCPUs (Intel Xeon).", "r²SCAN single point with band energies (6 atoms, 375 k-points, bands at 627 k-points): 32 s on 16 vCPUs (Intel Xeon).", "Together these used 40 vCPU-minutes."]}}